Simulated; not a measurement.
{"material": "amorphous Y₀.₉Ca₀.₁O₁.₄₅ on GaN", "family": "amorphous insulators on GaN and silicon carbide", "design": {"channel": "GaN", "host": "Y", "guest": "Ca", "share": 0.1, "nitrogen": 0}, "what": "one cell of amorphous Y₀.₉Ca₀.₁O₁.₄₅", "formula": "Ca4Y36O58", "method": "Quenched from the melt with the learned potential PET-MAD, which also gave the vibrations, and relaxed with its cell in r²SCAN (our DFT code). The gap with vibrations is from one snapshot, so its difference from the gap at rest is noisy. A gap is at Γ. It passes over one filled level for every 20 anions, and up to as many empty ones that are spread over fewer than ten atoms. The optical permittivity is from r²SCAN in VASP.", "check_against_measurements": {"summary": "Barriers for holes were compared with 18 photoemission values from three groups, mostly of simple oxides on GaN. A change of insulator within one group's values was 0.63 eV off, against 1.03 eV for predicting no change, but among the metal oxides alone it was hardly better than predicting no change. Barriers for electrons failed the same check (1.6 eV off, no better than no change), and oxynitrides, the interface's own dipole and the other properties are unchecked.", "properties": {"barrier for holes": {"bar": "missed, with an error in a change of 0.63 eV, where 0.5 was allowed and predicting no change gives 1.03", "least_change_taken_as_resolved": "0.65 eV"}}, "failed": {"barrier for electrons": "an error in a change of 1.63 eV, against a bar of 0.50 and 1.60 for predicting no change"}}, "known_limit": "Against 12 measured cases on GaN and SiC, ten of this method's conduction edges were within about 0.8 eV, as often high as low. MgO's was about 3 eV too low, and that of an oxide of Al and Ti 1.5 eV too high. So a change in the barrier for electrons between insulators was no better than predicting none.", "caveats": ["By our own rule, a cell is partly crystallised if its cations' strongest Bragg peak is over half a perfect crystal's. Glassy ones have 0.15 to 0.4 of it, and some lie between.", "The hybrid's gaps of these glasses can miss those of real films by about 2 eV either way. Silica's is 9.9 eV against a measured 8.9 (Afanas'ev and Stesmans, 2000), and MgO's barriers on GaN are 2.3 eV for holes and 0.1 for electrons, against a measured 1.2 and 2.8 (Supardan and colleagues, 2019)."], "quench_ps": 13.8, "partly_crystallised": true, "density_g_cm3": 4.779, "optical_permittivity_zz": 3.733, "gap_ev": {"r2scan": 3.772, "hse06": 4.742, "dielectric_dependent_pbe0": 5.63, "dielectric_dependent_pbe0_with_vibrations": 5.295}, "cations": {"Ca": {"anions_around": 5.25, "median_bond_angstrom": 2.329}, "Y": {"anions_around": 5.944, "median_bond_angstrom": 2.277}}, "largest_force_left_ev_angstrom": 0.074, "structure_from_learned_potential": {"lattice_angstrom": [[11.427, 0.0, 0.0], [0.0, 11.427, 0.0], [0.0, 0.0, 11.427]], "sites_fractional": [["O", 0.7267, 0.5945, 0.334], ["Y", 0.7172, 0.2094, 0.2722], ["Y", 0.4945, 0.0986, 0.4844], ["Y", 0.1955, 0.4903, 0.9596], ["O", 0.9035, 0.0134, 0.0008], ["O", 0.5841, 0.8269, 0.0516], ["Y", 0.6395, 0.6803, 0.9419], ["Y", 0.9758, 0.0028, 0.1851], ["Y", 0.5534, 0.8947, 0.2301], ["Y", 0.7229, 0.9571, 0.9811], ["O", 0.6417, 0.1132, 0.9191], ["O", 0.3324, 0.4332, 0.0928], ["Y", 0.2703, 0.0122, 0.2405], ["Y", 0.4677, 0.3997, 0.9492], ["O", 0.1254, 0.2858, 0.69], ["O", 0.6255, 0.2971, 0.097], ["O", 0.5429, 0.2628, 0.6076], ["O", 0.355, 0.1268, 0.6369], ["Y", 0.3314, 0.7835, 0.4245], ["O", 0.4782, 0.7317, 0.3062], ["Y", 0.7434, 0.1972, 0.5874], ["Ca", 0.5633, 0.8579, 0.7079], ["O", 0.77, 0.5883, 0.8343], ["O", 0.0058, 0.3869, 0.4956], ["O", 0.7047, 0.7955, 0.5792], ["Y", 0.1304, 0.6928, 0.1986], ["O", 0.6084, 0.3448, 0.8334], ["O", 0.0631, 0.5484, 0.8308], ["O", 0.4131, 0.9617, 0.3705], ["Y", 0.7523, 0.2807, 0.9288], ["O", 0.111, 0.3163, 0.9972], ["O", 0.8472, 0.2856, 0.7423], ["Y", 0.8548, 0.4876, 0.4261], ["O", 0.5484, 0.5466, 0.0453], ["O", 0.7161, 0.8339, 0.8366], ["O", 0.4305, 0.9673, 0.8212], ["Y", 0.6044, 0.6917, 0.454], ["O", 0.1656, 0.5679, 0.6073], ["O", 0.3235, 0.3828, 0.4761], ["O", 0.2167, 0.8207, 0.8393], ["Y", 0.8475, 0.7309, 0.256], ["Y", 0.5341, 0.3908, 0.4588], ["O", 0.9688, 0.7635, 0.844], ["Y", 0.8281, 0.7315, 0.7087], ["O", 0.0609, 0.5433, 0.0877], ["Ca", 0.6999, 0.4609, 0.6981], ["O", 0.9934, 0.611, 0.3329], ["O", 0.181, 0.8475, 0.3142], ["Ca", 0.9986, 0.1487, 0.73], ["O", 0.625, 0.0437, 0.6417], ["O", 0.4796, 0.7085, 0.837], ["Y", 0.9927, 0.3705, 0.1459], ["O", 0.8301, 0.3832, 0.259], ["O", 0.3405, 0.447, 0.8093], ["O", 0.9205, 0.0986, 0.5442], ["O", 0.8605, 0.5524, 0.6125], ["O", 0.4953, 0.2255, 0.3416], ["O", 0.3229, 0.1812, 0.1553], ["Y", 0.156, 0.4969, 0.429], ["O", 0.9646, 0.8241, 0.5987], ["O", 0.2811, 0.6917, 0.0659], ["O", 0.4517, 0.759, 0.5665], ["O", 0.9894, 0.8017, 0.1147], ["O", 0.6888, 0.0928, 0.4233], ["Y", 0.1084, 0.7243, 0.7055], ["Y", 0.3367, 0.3328, 0.2639], ["Y", 0.3034, 0.3161, 0.6557], ["Y", 0.2706, 0.9739, 0.7226], ["O", 0.1428, 0.0142, 0.0897], ["Y", 0.7863, 0.9353, 0.479], ["Y", 0.5174, 0.1456, 0.7729], ["O", 0.406, 0.964, 0.107], ["Y", 0.0567, 0.8984, 0.9442], ["O", 0.5634, 0.5386, 0.5769], ["Y", 0.0053, 0.4381, 0.6854], ["O", 0.265, 0.6117, 0.3212], ["Y", 0.6918, 0.484, 0.1668], ["Y", 0.2168, 0.166, 0.9859], ["O", 0.6578, 0.05, 0.1617], ["Y", 0.3845, 0.8271, 0.9582], ["O", 0.5049, 0.4616, 0.282], ["O", 0.1344, 0.3454, 0.2916], ["O", 0.7273, 0.3408, 0.4676], ["O", 0.1286, 0.0745, 0.3631], ["O", 0.9217, 0.9008, 0.3411], ["O", 0.1357, 0.0541, 0.8365], ["Y", 0.07, 0.9165, 0.4621], ["O", 0.8487, 0.4166, 0.0192], ["O", 0.6993, 0.8338, 0.3401], ["O", 0.2112, 0.855, 0.5804], ["Y", 0.9188, 0.6029, 0.9634], ["Y", 0.4129, 0.5978, 0.182], ["Ca", 0.4064, 0.6071, 0.6866], ["O", 0.9135, 0.172, 0.2453], ["Y", 0.5037, 0.1374, 0.0762], ["O", 0.778, 0.6498, 0.093], ["O", 0.399, 0.2118, 0.9214], ["Y", 0.0185, 0.2186, 0.4013]]}, "structure_after_r2scan": {"lattice_angstrom": [[11.432, -0.571, 0.065], [-0.571, 11.755, -0.191], [0.065, -0.191, 11.121]], "sites_fractional": [["O", 0.7277, 0.5986, 0.3392], ["Y", 0.7122, 0.2154, 0.2683], ["Y", 0.4971, 0.1046, 0.4803], ["Y", 0.1955, 0.4871, 0.9632], ["O", 0.8976, 0.9928, 0.0229], ["O", 0.5816, 0.8305, 0.0497], ["Y", 0.6367, 0.6844, 0.9423], ["Y", 0.9747, 0.029, 0.2021], ["Y", 0.5499, 0.8992, 0.2306], ["Y", 0.7156, 0.9656, 0.9785], ["O", 0.6463, 0.1161, 0.9097], ["O", 0.3287, 0.4169, 0.0891], ["Y", 0.2693, 0.0056, 0.2412], ["Y", 0.4666, 0.3895, 0.9447], ["O", 0.1215, 0.2761, 0.6325], ["O", 0.6109, 0.3009, 0.0861], ["O", 0.5223, 0.2649, 0.6032], ["O", 0.3492, 0.1127, 0.6332], ["Y", 0.3309, 0.7825, 0.4275], ["O", 0.4743, 0.7342, 0.3003], ["Y", 0.7509, 0.2075, 0.5916], ["Ca", 0.5625, 0.8583, 0.7057], ["O", 0.7621, 0.5947, 0.8359], ["O", 0.0061, 0.4037, 0.4781], ["O", 0.7085, 0.8047, 0.5745], ["Y", 0.1274, 0.6842, 0.2008], ["O", 0.6096, 0.337, 0.8218], ["O", 0.0669, 0.5436, 0.8356], ["O", 0.4139, 0.9612, 0.37], ["Y", 0.7481, 0.289, 0.9234], ["O", 0.0941, 0.3045, 0.9962], ["O", 0.8628, 0.2922, 0.7466], ["Y", 0.8642, 0.5074, 0.4272], ["O", 0.5446, 0.543, 0.041], ["O", 0.7183, 0.8388, 0.8336], ["O", 0.4321, 0.9626, 0.8202], ["Y", 0.6003, 0.6941, 0.4467], ["O", 0.1857, 0.57, 0.6136], ["O", 0.3386, 0.3813, 0.4794], ["O", 0.2075, 0.8234, 0.8509], ["Y", 0.8445, 0.7404, 0.2506], ["Y", 0.5461, 0.3961, 0.4616], ["O", 0.9664, 0.7518, 0.8435], ["Y", 0.8263, 0.7371, 0.7069], ["O", 0.0614, 0.5297, 0.0961], ["Ca", 0.7044, 0.4673, 0.694], ["O", 0.9808, 0.6441, 0.3328], ["O", 0.1865, 0.8418, 0.3125], ["Ca", 0.0019, 0.1535, 0.736], ["O", 0.6204, 0.0509, 0.6339], ["O", 0.4755, 0.7081, 0.8344], ["Y", 0.9851, 0.3645, 0.1544], ["O", 0.814, 0.389, 0.2636], ["O", 0.3366, 0.4277, 0.8066], ["O", 0.9079, 0.1111, 0.5536], ["O", 0.8908, 0.5638, 0.6238], ["O", 0.5144, 0.2316, 0.3365], ["O", 0.3302, 0.1715, 0.156], ["Y", 0.1869, 0.4827, 0.4385], ["O", 0.9746, 0.8271, 0.6089], ["O", 0.2837, 0.665, 0.0556], ["O", 0.4518, 0.7487, 0.5634], ["O", 0.9977, 0.7727, 0.1016], ["O", 0.6918, 0.1046, 0.4195], ["Y", 0.1042, 0.7153, 0.7064], ["Y", 0.3482, 0.3264, 0.2614], ["Y", 0.3135, 0.2964, 0.6513], ["Y", 0.2648, 0.9692, 0.7314], ["O", 0.1363, 0.0184, 0.0964], ["Y", 0.7792, 0.9523, 0.4756], ["Y", 0.5147, 0.1431, 0.7677], ["O", 0.4004, 0.9549, 0.1061], ["Y", 0.0466, 0.8933, 0.9532], ["O", 0.5709, 0.5467, 0.5813], ["Y", 0.0112, 0.4356, 0.6797], ["O", 0.2607, 0.6122, 0.3225], ["Y", 0.6867, 0.4854, 0.1647], ["Y", 0.2093, 0.1711, 0.9941], ["O", 0.6512, 0.06, 0.1548], ["Y", 0.3794, 0.8178, 0.9545], ["O", 0.5007, 0.4691, 0.2854], ["O", 0.153, 0.3366, 0.2974], ["O", 0.7331, 0.365, 0.5045], ["O", 0.1233, 0.069, 0.3653], ["O", 0.9199, 0.9102, 0.3422], ["O", 0.1315, 0.0577, 0.8381], ["Y", 0.0729, 0.8998, 0.4584], ["O", 0.845, 0.421, 0.0263], ["O", 0.6949, 0.8417, 0.3317], ["O", 0.2144, 0.8479, 0.5811], ["Y", 0.9207, 0.6026, 0.9677], ["Y", 0.4095, 0.5922, 0.1788], ["Ca", 0.401, 0.5964, 0.6818], ["O", 0.9203, 0.1914, 0.2597], ["Y", 0.4986, 0.1301, 0.0666], ["O", 0.771, 0.6485, 0.0901], ["O", 0.393, 0.2022, 0.9145], ["Y", 0.0406, 0.2225, 0.429]]}, "run_times": ["r²SCAN and HSE06 on the channel's crystal in our DFT code (4 atoms): 11 s on 16 vCPUs (Intel Xeon).", "melt, quench and vibrations of the glass with PET-MAD, 6 runs (98 atoms): 1,443 to 2,080 s each on 4 vCPUs (AMD EPYC).", "r²SCAN relaxation of the glass in our DFT code, 6 runs (98 atoms): 178 to 761 s each on 16 vCPUs (Intel Xeon).", "levels of the glass in our DFT code, once with HSE06 and twice with dielectric-dependent PBE0, 6 runs (98 atoms): 370 to 592 s each on 16 vCPUs (Intel Xeon).", "melt and quench of the insulator on the channel with PET-MAD, 10 runs (280 atoms): 638 to 1,789 s each on 16 vCPUs (AMD EPYC, Intel Xeon).", "r²SCAN relaxation of the stack in our DFT code, 10 runs (370 atoms): 399 to 943 s each on 16 vCPUs (Intel Xeon)."]}